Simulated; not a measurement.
{"formula": "KBrCl2", "space_group": "P2_1/c", "property": "relaxed structure and formation energy", "method": {"name": "r²SCAN+rVV10", "program": "dft"}, "notes": ["The hull is built from a list of measured and predicted phases of these elements, in the same method. Most of those were relaxed by a learned potential and then loosely by DFT, which in a few left the potential's cell as it was.", "A label such as K1 counts that element's sites, in the structure's order.", "The formation energy is relative to bcc K, solid Br₂ and Cl₂ molecules.", "The gap of a halide in r²SCAN+rVV10 is typically 25 to 35% too narrow, by our tests."], "caution": "Some of these results are doubtful; see the notes after them.", "values": {"formation_energy_eV_per_atom": -1.261, "energy_above_hull_meV_per_atom": 0, "cohesive_energy_eV_per_atom": 2.52, "band_gap_eV": 2.8, "gap_is_direct": false, "least_direct_gap_eV": 2.81, "density_g_per_cm3": 2.71, "volume_Å3_per_atom": 29.08, "magnetic_order": "none", "dimensions_of_bonding": 3, "is_polar": false, "nearest_neighbours_Å": {"Br–Cl": 2.4, "K–Cl": 3.06}, "neighbours": {"K1": "6 Cl at 3.06 to 3.27 Å and 3 Br (1 at 3.33, 1 at 3.40 and 1 at 3.67 Å) [1 more Br at 3.93 Å]", "K2": "8 Cl at 3.08 to 3.83 Å and 2 Br at 3.82 Å [1 more Br at 3.96 Å]", "Br1": "2 Cl at 2.40 and 2.44 Å (179° apart) and 3 K (1 at 3.40, 1 at 3.67 and 1 at 3.82 Å)", "Br2": "2 Cl at 2.41 Å (178° apart) and 1 K at 3.33 Å", "Cl1 and Cl4": "1 Br at 2.40 to 2.41 Å and 3 K at 3.06 to 3.19 Å", "Cl2": "1 Br at 2.41 Å and 4 K (3 at 3.17 to 3.23 and 1 at 3.83 Å)", "Cl3": "1 Br at 2.44 Å and 4 K at 3.14 to 3.64 Å"}, "lowest_mixture_of_other_formulas": [{"formula": "K2Br3Cl3", "space_group": "Pmc2_1", "share_of_atoms": 0.667, "formation_energy_eV_per_atom": -1.215, "structure_is_from": "our own calculations"}, {"formula": "KCl3", "space_group": "Pnma", "share_of_atoms": 0.333, "formation_energy_eV_per_atom": -1.281, "structure_is_from": "our own calculations"}], "energy_above_that_mixture_meV_per_atom": -24}, "structure": {"cell": {"a": 8.428, "b": 9.75, "c": 11.753, "beta": 105.5}, "sites": [["K", "4e", 0.0225, 0.1865, 0.4002], ["K", "4e", 0.446, 0.1153, 0.186], ["Br", "4e", 0.152, 0.5139, 0.3833], ["Br", "4e", 0.286, 0.5721, 0.919], ["Cl", "4e", 0.0644, 0.1804, 0.147], ["Cl", "4e", 0.2722, 0.024, 0.6049], ["Cl", "4e", 0.37, 0.1568, 0.9114], ["Cl", "4e", 0.2916, 0.6608, 0.7287]], "relaxed_in": "r²SCAN+rVV10", "before_relaxation": {"source": "a calculated one from the Open Quantum Materials Database", "space_group": "P2_1/c", "cell": {"a": 8.48, "b": 11.233, "c": 11.826, "beta": 107.18}, "sites": [["K", "4e", 0.0202, 0.208, 0.4163], ["K", "4e", 0.461, 0.0504, 0.1965], ["Br", "4e", 0.1138, 0.5215, 0.3767], ["Br", "4e", 0.2893, 0.605, 0.9079], ["Cl", "4e", 0.1055, 0.1683, 0.1728], ["Cl", "4e", 0.2388, 0.0009, 0.5715], ["Cl", "4e", 0.3344, 0.1251, 0.9249], ["Cl", "4e", 0.3359, 0.7064, 0.7393]]}}, "notes_on_the_results": {"notes": ["DFT reaches this structure both by itself and after a learned potential has taken the relaxation's first steps. No distortion of lower symmetry was looked for, except any that an order of spins or orbitals brings, so the crystal may be unstable against one.", "The crystal's relaxation moved far from the starting structure.", "No moments survive from a start with parallel spins.", "The band gap is indirect, from the zone-boundary point k = (0.5, 0, 0) to a point near k = (0.29, 0.01, −0.49). At their nearest, the two edges' k-points lie 0.29 Å⁻¹ apart. The least direct gap lies at a point near k = (0.35, 0.01, −0.42). Here k is in the reciprocal axes of the conventional cell."], "on_the_method": {"known_error": "On compounds with a large volume per atom in our tests, it missed measured formation enthalpies by 0.06 eV per atom and volumes by 1.7% on average. Its competing phases and elements may have used any of our builds. Put on one zero, their energies agreed within 0.13 meV per atom in nine of ten, but about one magnetic run in fifty ended in another state."}}, "run_times": {"relaxation_and_ground_state": ["The learned potential PET-MAD, first guess at the structure, which DFT may not use (32 atoms): 11 s on 4 vCPUs (Intel Xeon).", "r²SCAN+rVV10 single point, 3 runs (32 atoms): from 18 s (12 k-points, spin-polarised) to 27 s (54 k-points) on 16 vCPUs (Intel Xeon), summing to 66 s.", "r²SCAN+rVV10 relaxation, 4 runs (32 atoms): from 5 s (12 k-points, 2 steps) to 32 s (12 k-points, 8 steps) on 16 vCPUs, summing to 62 s.", "r²SCAN+rVV10 single point with band energies, 4 runs (32 atoms, 12 k-points): from 25 s (bands at 34 k-points) to 57 s (bands at 60 k-points) on 16 vCPUs (Intel Xeon), summing to 2.5 min.", "Together these used 75 vCPU-minutes."]}}